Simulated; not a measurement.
{"series": "XPS lines: interstitial H in a stack of amorphous HfO₂ on amorphous InGaZnO₄, by its depth at interface 2, amorphous InGaZnO₄ over amorphous HfO₂", "what_changes": "its depth. The atom with the hole differs too, as each member says", "about": "These values are gathered from the members' own records, and the series may have further members that aren't given here. A pair of members is compared in the methods that have both. The methods disagree on it if two put it in opposite orders, each by more than any stated margin, and it's otherwise too close to tell if one is within that margin. Signs are counted likewise. A percentage is null where the mean size is within the margin. Agreement between methods doesn't show that they're right.", "quantities": [{"quantity": "the change that the defect makes in an atom's O 1s binding energy, in eV, with the defect in charge +1", "methods_and_checks": ["XPS binding energies by ΔSCF in VASP 6.6.1, with plane waves to 420 eV and PAW potentials, in the screened hybrid HSE06, the meta-GGA r²SCAN and the GGA PBEsol, each self-consistent. A binding energy is the total energy with one core electron taken from one atom, less the ground state's, with the atoms held. The valence electrons relax about the hole. The hole is spherical and has no spin, and the other core electrons are frozen, so there are no multiplets, spin–orbit splittings, satellites or widths. The structures were relaxed beforehand in our DFT code's HSE06. The runs have the one k-point (¼, ¼, ¼). The electron leaves the cell, and the hole's periodic images are removed by this study's own solution of Komsa and Pasquarello's model, with the layers' calculated optical permittivities. That leaves a lone hole at its nearest interface, with the thick layer on each side going on for ever, and with any layer of under 8.5 Å between them as it is. No layer has free carriers. The defect has the lowest form that a search found near its site, from starts that were built by rule or proposed by learned potentials. It's named as it was built, and its bonds show what it became. Only a few of the added and near atoms have a hole. Most near ones were picked for a bond to an added atom or for the largest change of their potential in our DFT code, so they aren't typical. Each charge has the spin that a search for lower electronic states found in our DFT code, and keeps it with the hole. Of the charges that stayed at the defect, those given are up to three that HSE06 has lowest as the Fermi level crosses the upper half of the gap of amorphous InGaZnO₄, with the one at its top, and the neutral one of a bare O vacancy. None under −4 was tried, and those over +4 only for some impurities and added protons. The defect's own images are removed by that model too, with static permittivities, and its cell is lined up with the clean stack at the far atoms. Each binding energy is calculated as a difference from the same line in a gas, and put on an absolute scale by the measured O 1s at 539.9 eV in H₂O (as given in Huang, J. Chem. Theory Comput., 20, 7990, 2024). A shift uses no measured value. The valence edge of amorphous InGaZnO₄ is its bulk's, at the layer's middle in the clean stack, in each functional's own bands, and a crystal's includes spin–orbit coupling. Its distance from this cell's last filled level is our DFT code's, with r²SCAN's for PBEsol. A measurement from the Fermi level is higher by that level's height over the edge. Against measurements, this study's HSE06 values (r²SCAN's at metals) were off on average by 0.32 eV (28.4%) in 55 shifts of atoms at interfaces or defects (with the right sign in 50 of the 51 of 0.3 eV or more), 0.33 eV (12.1%) in 16 shifts between layers (with the right sign in 16 of the 16 of 0.3 eV or more) and 0.42 eV (42% of a typical shift of 1 eV) in 38 lines counted from another element's or from a metal's Fermi level. Our marks are 25% with nine right signs in ten for each of the first two groups, and 0.5 eV for the third. By those, the first misses. Without GeO₂'s values, whose miss led us to change Ge's PAW file, the first group was 0.29 eV (26.6%) off, and the first misses. 49 more measured values have no calculated one. A measured peak's assignment to a bonding is itself often inferred, and some were measured on another shell, as Ga's and Ge's 3d. Of the shifts in the first two groups, O's 12 were 0.50 eV (32.1%) off. As a test of the frozen core, HSE06's shifts between gas molecules were set against all-electron ΔSCF in PySCF: O 1s was, on average over 15 shifts, 0.02 eV (1%) off. Each value is one atom's, in one small model, and atoms of one bonding differ by a few tenths of an eV in a glass. The core is frozen but for the hole."], "members": [{"member": "interstitial H, 5.8 Å into the amorphous InGaZnO₄ from interface 1: O211, bonded to the added H, with bonds to two In, one H and one Zn", "HSE06": 2.7, "r²SCAN": 2.64, "PBEsol": 2.39}, {"member": "interstitial H, 3.3 Å into the amorphous HfO₂ from interface 2: O100, bonded to the added H, with bonds to three Hf and one H", "HSE06": 2.23, "r²SCAN": 2.2, "PBEsol": 2.01}, {"member": "interstitial H, 1.0 Å into the amorphous InGaZnO₄ from interface 2: O98, bonded to the added H, with bonds to two Hf, one H and one In", "HSE06": 2.46, "r²SCAN": 2.43, "PBEsol": 2.2}, {"member": "interstitial H, 4.0 Å into the amorphous InGaZnO₄ from interface 2: O123, 1.5 Å from the defect's centre, with bonds to two In and one Ga", "HSE06": 0.6, "r²SCAN": 0.59, "PBEsol": 0.54}, {"member": "interstitial H, 4.0 Å into the amorphous InGaZnO₄ from interface 2: O203, bonded to the added H, with bonds to two Ga and one H", "HSE06": 1.99, "r²SCAN": 1.98, "PBEsol": 1.79}], "agreement": {"margin": 0.1, "all methods": {"on_each_member's_sign": {"agree": 5, "disagree": 0}, "on_each_pair's_order": {"agree": 10, "disagree": 0}}, "r²SCAN against HSE06": {"on_each_member's_sign": {"agree": 5, "disagree": 0}, "on_each_pair's_order": {"agree": 10, "disagree": 0}, "mean_difference": -0.028, "mean_absolute_difference_as_percent_of_the_mean_size": 1.4, "mean_absolute_difference_in_changes_between_members_as_percent_of_their_mean_size": 2.6}, "PBEsol against HSE06": {"on_each_member's_sign": {"agree": 5, "disagree": 0}, "on_each_pair's_order": {"agree": 10, "disagree": 0}, "mean_difference": -0.21, "mean_absolute_difference_as_percent_of_the_mean_size": 10.5, "mean_absolute_difference_in_changes_between_members_as_percent_of_their_mean_size": 12.0}}}]}